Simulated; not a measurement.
{"material": "amorphous SiO₂/largely crystalline HfO₂ with an oxide layer of 75% Pm and 25% Sn", "family": "dipole layers between amorphous silica and largely crystalline hafnia", "design": {"dopant": "Sn", "codopant": "Pm", "share": 75}, "added_cations_1e14_per_cm2": {"Pm": 5.44, "Sn": 1.81}, "method": "Learned potentials made this structure. NEP89 quenched the two films, and PET-MAD relaxed them, and then, with every mass set to 25 u, melted the middle of the stack at 5000 K, held it at 3200 K for 4.5 ps, cooled it to 1400 K in 9 ps and then to 100 K, and relaxed it. r²SCAN in our DFT code at 500 eV (PAW, Γ point, dipole correction) then relaxed it for up to 12 steps, towards 0.12 eV/Å. Atoms tagged 0 stayed where the potentials put them, and those tagged 2 moved as one body. The undoped stacks' and crystalline oxides' values were calculated beforehand in our DFT code, with the same PAW files. A threshold shift is the vacuum step of a blank, which is the same stack with a layer of HfO₂, less this stack's. The learned potential is poor for open 4f shells, so it melted La in place of Pm, and only the DFT relaxation tells the two apart. There Pm is trivalent, with its 4f electrons held in the core, so their levels are left out of the gap.", "check_against_measurements": "This method missed its check: for six elements, differences between mean shifts were 0.32 V off, where 0.25 was allowed and predicting no change gives 0.44. That supports a large change's direction, and not its size. The other quantities are unchecked. No measured shift was compared for Pm. No measured shift was compared for Sn.", "limits": "There is no silicon channel, gate metal or fixed charge, and the layer was put at the interface by hand. The potentials have no explicit long-range electrostatics. PET-MAD's energies favour large dipoles more than r²SCAN's do, so it probably exaggerates differences between layers. The slab's free faces can set its gap. The melt's height is fixed by an assumed volume for each oxide, which the added thickness mostly repeats.", "note": "This is one small glass. Its step scatters from glass to glass by 0.6 to 1.2 V, depending on the layer, so only the mean of many is a prediction. A state's shares are as our DFT code divides it among the atoms, and another division would give other shares.", "caution": "Some of these results are doubtful; see the notes after them.", "zero_of_the_shifts": "The blank only adds HfO₂ to HfO₂, which should shift nothing, yet its vacuum step lies 0.26 ± 0.05 V from that of the stack with no layer, for an unknown cause. So the zero of these shifts is unsure by about that much, and those from the blank were mostly more negative than the measured ones.", "threshold_shift_of_all_cells_V": {"mean": -0.425, "standard_error": 0.08, "cells": 123, "mean_from_the_stack_with_no_layer": -0.168}, "r2SCAN": {"vacuum_step_hafnia_less_silica_eV": -0.209, "slab_gap_eV": 3.732, "highest_filled_state_shares": {"O": 0.96, "Si": 0.0, "Hf": 0.03, "Pm": 0.01, "Sn": 0.01}, "lowest_empty_state_shares": {"O": 0.56, "Si": 0.1, "Hf": 0.01, "Pm": 0.29, "Sn": 0.04}, "threshold_shift_V": -1.418, "largest_force_left_eV_per_angstrom": 0.104, "dopants": {"Pm": {"effective_coordination_number": 4.81, "oxygen_bond_angstrom": 2.33, "share_of_its_oxygens_on_Si": 0.57, "share_of_its_oxygens_on_Hf": 0.35}, "Sn": {"effective_coordination_number": 4.77, "oxygen_bond_angstrom": 2.02, "share_of_its_oxygens_on_Si": 0.5, "share_of_its_oxygens_on_Hf": 0.6}}, "Si_O_Si_bridges": 41, "oxygens_on_one_Si": 14, "O_O_bonds": 0}, "structure_from_the_learned_potentials": {"cell_angstrom": [10.5, 10.5, 30.0], "elements": "O O O Si O Si Si Si O O O O O O Si O Si Si O O O O O O Si O Si O O Si Si Si O Si O O O Si Si O O O O O O O O Si O O O Si O Si O O O O O O Si O Si O Si O Si O Si O Si O O O O O O O Hf O O O O O O Hf Hf Hf O Hf O Hf O O Hf O O O O O O O O O O Hf O O Hf O O O O Hf O Hf Hf O O O O Hf O Hf O O Hf O O O Hf Hf O O Hf Hf Hf Hf O Hf Hf O O Hf O Pm O O O O O Pm O Pm O Sn O Pm O Pm O Pm Sn O O", "tags": "101000111111111001111000110001010101111100111011101011100000001001110000112112112122122211111222121211211222112211112222212112211111212222212221111111111111111111111", "positions_angstrom": [[4.132, 9.411, 12.347], [4.009, 0.845, 6.093], [10.444, 0.528, 11.602], [4.506, 9.771, 6.208], [3.148, 3.468, 6.561], [2.521, 4.906, 7.157], [5.951, 6.76, 10.595], [8.27, 3.105, 9.302], [6.125, 1.831, 10.986], [1.456, 7.068, 9.774], [4.013, 3.121, 10.627], [7.174, 5.757, 10.409], [6.241, 7.874, 11.717], [4.322, 4.728, 16.902], [6.118, 2.31, 12.583], [4.399, 2.02, 8.453], [7.486, 9.611, 6.4], [4.827, 5.107, 12.748], [9.852, 8.527, 10.663], [1.808, 9.317, 11.188], [6.524, 10.195, 12.81], [7.993, 0.663, 6.258], [10.472, 0.589, 6.643], [8.596, 8.468, 5.985], [5.308, 2.511, 9.715], [4.989, 6.003, 14.05], [9.773, 7.464, 6.541], [3.448, 8.718, 5.497], [9.188, 4.302, 8.671], [0.357, 9.802, 10.613], [3.411, 1.947, 7.156], [8.503, 5.234, 11.172], [0.634, 7.739, 5.652], [3.442, 2.795, 12.164], [2.069, 1.305, 7.814], [10.105, 5.786, 14.592], [0.85, 0.698, 16.806], [2.801, 4.108, 16.645], [8.832, 6.624, 14.049], [6.646, 3.199, 9.012], [2.666, 6.396, 6.449], [0.243, 10.16, 9.038], [9.789, 5.975, 10.475], [4.519, 1.918, 12.98], [1.962, 0.223, 13.34], [9.349, 5.873, 6.468], [5.704, 9.821, 10.156], [2.519, 9.333, 12.657], [8.394, 5.634, 12.737], [8.902, 1.745, 8.537], [1.883, 2.391, 12.002], [9.834, 4.478, 7.182], [4.674, 5.941, 11.292], [0.877, 1.292, 12.755], [8.54, 3.592, 10.88], [1.863, 9.152, 7.337], [10.144, 7.732, 8.118], [6.03, 9.548, 5.627], [9.42, 3.087, 6.377], [0.948, 4.583, 7.331], [9.185, 1.55, 6.936], [3.348, 5.159, 8.514], [5.67, 9.415, 11.747], [7.209, 9.273, 7.962], [2.166, 7.961, 6.223], [3.358, 4.342, 12.744], [10.379, 7.316, 9.694], [2.377, 8.223, 13.8], [1.078, 0.036, 7.698], [4.611, 9.432, 7.806], [5.838, 8.989, 8.76], [5.655, 7.423, 9.149], [4.301, 0.436, 16.578], [2.595, 0.972, 19.292], [1.694, 4.31, 24.451], [6.868, 9.645, 15.765], [8.359, 7.898, 20.657], [4.133, 0.801, 24.5], [9.641, 4.243, 18.863], [0.422, 4.263, 20.774], [1.729, 2.564, 22.494], [6.712, 3.69, 15.752], [1.693, 0.81, 24.447], [6.946, 7.805, 24.451], [0.666, 0.876, 20.968], [5.57, 4.304, 22.977], [0.322, 4.307, 22.975], [8.239, 6.054, 24.075], [3.336, 8.78, 19.714], [6.841, 2.602, 20.278], [5.958, 8.906, 18.488], [1.64, 5.896, 20.378], [5.532, 6.037, 18.931], [4.136, 4.303, 24.501], [5.57, 0.803, 22.978], [9.383, 0.806, 24.503], [2.944, 4.153, 20.631], [1.731, 9.555, 22.493], [8.315, 9.618, 18.643], [9.386, 4.305, 24.501], [0.345, 9.609, 18.906], [0.748, 7.798, 20.758], [9.702, 2.558, 22.685], [9.559, 8.097, 16.958], [5.631, 7.273, 16.565], [8.237, 9.553, 24.076], [9.707, 9.558, 22.687], [4.454, 2.553, 22.688], [6.901, 9.382, 20.264], [6.138, 0.732, 20.791], [6.98, 6.056, 22.492], [9.705, 6.056, 22.682], [5.478, 2.771, 18.792], [4.34, 4.429, 19.193], [5.786, 7.798, 20.885], [9.711, 0.752, 17.992], [8.236, 2.555, 24.078], [4.455, 9.552, 22.685], [6.982, 9.55, 22.494], [6.945, 4.307, 24.448], [1.695, 7.804, 24.445], [7.482, 8.211, 17.075], [1.731, 6.052, 22.489], [9.698, 7.902, 19.109], [0.127, 2.453, 18.886], [4.456, 6.053, 22.685], [0.319, 0.809, 22.978], [8.053, 1.849, 18.883], [3.014, 6.135, 18.998], [5.696, 4.342, 20.853], [1.752, 9.717, 20.308], [1.647, 2.539, 20.273], [9.387, 7.803, 24.498], [8.097, 4.361, 20.109], [0.322, 7.804, 22.973], [5.574, 7.802, 22.978], [2.986, 6.052, 24.073], [2.985, 2.555, 24.076], [4.135, 7.802, 24.502], [7.024, 6.18, 20.288], [2.987, 9.552, 24.075], [6.979, 2.554, 22.495], [6.942, 0.804, 24.448], [4.261, 7.682, 18.373], [8.689, 1.155, 16.287], [8.47, 10.39, 14.1], [2.636, 3.384, 18.182], [9.19, 8.162, 13.8], [7.64, 6.516, 15.194], [0.169, 6.04, 18.911], [5.969, 3.987, 12.554], [9.089, 3.546, 14.952], [10.334, 1.835, 13.801], [2.354, 5.245, 10.41], [3.139, 8.153, 16.762], [5.918, 5.464, 15.781], [7.997, 6.716, 18.508], [1.035, 7.306, 15.774], [1.767, 5.226, 16.239], [6.434, 1.633, 16.904], [2.814, 2.745, 15.774], [4.56, 9.042, 15.196], [2.641, 1.307, 17.232], [9.195, 4.095, 17.038], [7.322, 2.023, 13.575]]}, "structure_after_r2SCAN": {"cell_angstrom": [10.5, 10.5, 30.0], "elements": "O O O Si O Si Si Si O O O O O O Si O Si Si O O O O O O Si O Si O O Si Si Si O Si O O O Si Si O O O O O O O O Si O O O Si O Si O O O O O O Si O Si O Si O Si O Si O Si O O O O O O O Hf O O O O O O Hf Hf Hf O Hf O Hf O O Hf O O O O O O O O O O Hf O O Hf O O O O Hf O Hf Hf O O O O Hf O Hf O O Hf O O O Hf Hf O O Hf Hf Hf Hf O Hf Hf O O Hf O Pm O O O O O Pm O Pm O Sn O Pm O Pm O Pm Sn O O", "tags": "101000111111111001111000110001010101111100111011101011100000001001110000112112112122122211111222121211211222112211112222212112211111212222212221111111111111111111111", "positions_angstrom": [[4.278, 9.355, 12.373], [4.009, 0.845, 6.093], [10.576, 0.456, 11.61], [4.506, 9.771, 6.208], [3.148, 3.468, 6.561], [2.521, 4.906, 7.157], [6.09, 6.771, 10.552], [8.269, 3.104, 9.275], [6.253, 1.818, 10.83], [1.583, 7.053, 9.682], [4.127, 3.175, 10.593], [7.334, 5.814, 10.295], [6.401, 7.903, 11.646], [4.614, 4.685, 16.431], [6.292, 2.271, 12.432], [4.399, 2.02, 8.453], [7.486, 9.611, 6.4], [5.025, 5.072, 12.658], [10.031, 8.461, 10.671], [2.015, 9.394, 11.011], [6.634, 10.267, 12.694], [7.993, 0.663, 6.258], [10.472, 0.589, 6.643], [8.596, 8.468, 5.985], [5.361, 2.55, 9.646], [5.306, 6.023, 13.871], [9.773, 7.464, 6.541], [3.448, 8.718, 5.497], [9.188, 4.302, 8.671], [0.483, 9.762, 10.581], [3.411, 1.947, 7.156], [8.621, 5.219, 11.076], [0.634, 7.739, 5.652], [3.604, 2.794, 12.138], [2.069, 1.305, 7.814], [10.414, 5.913, 14.195], [1.203, 0.723, 16.32], [3.095, 4.1, 16.125], [9.091, 6.734, 13.799], [6.664, 3.272, 8.922], [2.666, 6.396, 6.449], [0.243, 10.16, 9.038], [9.949, 5.916, 10.43], [4.711, 1.886, 12.873], [2.09, 0.114, 13.292], [9.349, 5.873, 6.468], [5.699, 9.844, 10.123], [2.633, 9.262, 12.518], [8.503, 5.596, 12.642], [8.902, 1.745, 8.537], [2.077, 2.317, 11.948], [9.834, 4.478, 7.182], [4.832, 5.928, 11.218], [1.069, 1.247, 12.707], [8.579, 3.57, 10.845], [1.863, 9.152, 7.337], [10.144, 7.732, 8.118], [6.03, 9.548, 5.627], [9.42, 3.087, 6.377], [0.948, 4.583, 7.331], [9.185, 1.55, 6.936], [3.348, 5.159, 8.514], [5.783, 9.421, 11.691], [7.209, 9.273, 7.962], [2.166, 7.961, 6.223], [3.532, 4.348, 12.704], [10.511, 7.27, 9.661], [2.367, 8.005, 13.438], [1.078, 0.036, 7.698], [4.611, 9.432, 7.806], [5.838, 8.989, 8.76], [5.655, 7.423, 9.149], [4.698, 0.574, 16.107], [2.938, 0.995, 18.779], [2.035, 4.333, 23.898], [7.17, 9.754, 15.392], [8.7, 7.892, 20.161], [4.474, 0.824, 23.948], [10.007, 4.32, 18.336], [0.758, 4.31, 20.22], [2.07, 2.586, 21.941], [7.054, 3.761, 15.416], [2.034, 0.833, 23.894], [7.287, 7.827, 23.899], [0.97, 0.907, 20.412], [5.912, 4.327, 22.425], [0.663, 4.33, 22.422], [8.58, 6.076, 23.522], [3.706, 8.836, 19.268], [7.168, 2.613, 19.737], [6.31, 8.99, 17.999], [1.998, 5.928, 19.848], [5.951, 5.978, 18.261], [4.477, 4.326, 23.949], [5.911, 0.825, 22.426], [9.724, 0.829, 23.95], [3.268, 4.167, 20.088], [2.072, 9.578, 21.94], [8.693, 9.633, 18.188], [9.727, 4.328, 23.948], [0.716, 9.625, 18.382], [1.09, 7.825, 20.226], [10.043, 2.581, 22.132], [9.937, 8.172, 16.46], [5.923, 7.414, 16.128], [8.578, 9.576, 23.524], [10.048, 9.581, 22.135], [4.795, 2.576, 22.135], [7.253, 9.41, 19.75], [6.46, 0.753, 20.262], [7.322, 6.078, 21.939], [10.046, 6.078, 22.129], [5.808, 2.767, 18.259], [4.676, 4.428, 18.663], [6.106, 7.783, 20.295], [10.063, 0.769, 17.497], [8.577, 2.578, 23.525], [4.796, 9.575, 22.132], [7.323, 9.572, 21.941], [7.286, 4.33, 23.895], [2.036, 7.827, 23.892], [7.855, 8.263, 16.609], [2.072, 6.075, 21.936], [10.063, 7.946, 18.632], [0.431, 2.498, 18.36], [4.797, 6.076, 22.132], [0.66, 0.831, 22.425], [8.353, 1.81, 18.369], [3.429, 6.18, 18.532], [6.028, 4.385, 20.297], [2.104, 9.76, 19.787], [1.963, 2.561, 19.733], [9.728, 7.826, 23.945], [8.433, 4.368, 19.542], [0.663, 7.827, 22.42], [5.915, 7.825, 22.425], [3.327, 6.075, 23.521], [3.326, 2.577, 23.523], [4.476, 7.825, 23.949], [7.368, 6.186, 19.739], [3.328, 9.574, 23.523], [7.32, 2.576, 21.942], [7.283, 0.826, 23.895], [4.63, 7.745, 17.935], [8.998, 1.147, 15.835], [8.695, 10.491, 13.803], [2.941, 3.367, 17.655], [9.254, 8.275, 13.446], [7.984, 6.585, 15.018], [0.568, 6.103, 18.345], [6.13, 3.942, 12.383], [9.255, 3.673, 14.488], [10.506, 1.904, 13.652], [2.598, 5.361, 10.473], [3.463, 8.279, 16.37], [6.263, 5.53, 15.597], [8.371, 6.754, 18.0], [1.394, 7.301, 15.456], [2.1, 5.259, 15.788], [6.814, 1.674, 16.461], [3.071, 2.762, 15.221], [4.962, 9.179, 14.902], [2.983, 1.348, 16.728], [9.57, 4.121, 16.529], [7.552, 2.039, 13.37]]}, "notes_on_the_results": {"known_limit": "Where our DFT code holds a lanthanide's 4f shell in the core, it uses pslibrary's PAW files with an added f projector. That projector was set by agreement with VASP, so a repeat in VASP isn't wholly independent. "}, "run_times": ["melt and quench of 2 cells with the learned potential PET-MAD, 64 runs (165 atoms): 2,199 to 6,314 s each on 4 vCPUs (AMD EPYC, Intel Xeon).", "r²SCAN relaxation in our DFT code, 126 runs (165 atoms): 157 to 1,215 s each on 16 vCPUs (AMD EPYC, Intel Xeon).", "HSE06 single point in our DFT code, 4 runs (165 atoms): 413 to 1,012 s each on 16 vCPUs (AMD EPYC, Intel Xeon)."]}